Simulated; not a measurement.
{"formula": "V4O3F9", "space_group": "C2", "property": "surface energy and band edges", "of": {"face": "(2 0 -1)", "terminations": ["F, with F at 0.19 Å and V at 0.69 Å beneath it as cut", "F, with V at 0.50 Å beneath it as cut"]}, "method": {"name": "r²SCAN+U (U = 1 eV on V) on a slab", "program": "dft"}, "notes": ["The cut parts a slightly buckled plane of atoms, and a face that ends in the whole plane can have very different values.", "The cut breaks 11.4 V–F (1.92 to 1.96 Å) bonds per nm², for the two new faces together.", "The slab's two sides differ, so its energy and stress are their means, and any pair of numbers is in the order of the terminations.", "In the slab, the orbitals that have a U started from the crystal's own filling. The free atoms were slightly shaken. The outer ions' other fillings weren't searched, and one may lie lower.", "The slab is bare and stoichiometric. A learned potential (PET-OMat) chose its cut and starting positions, from which r²SCAN+U relaxed it, with its middle held.", "The remaining notes are on the crystal's structure and ground state.", "In our tests on five chlorides and bromides, the gap in r²SCAN with a U was up to 1.5 eV too narrow. We have tested no fluoride, whose gap may be several eV too narrow.", "r²SCAN+U can choose the wrong magnetic order, or give one to a crystal that really has none.", "A U can give moments to a compound with one d electron that really has none, as it does the metal SrVO₃, and VO₂, whose ions really pair."], "caution": "Some of these results are doubtful; see the notes after them.", "structure": {"cell": {"a": 9.252, "b": 5.111, "c": 8.854, "beta": 108.22}, "sites": [["V", "4c", 0.1126, 0, 0.879], ["V", "4c", 0.1191, 0.4568, 0.3708], ["O", "2a", 0, 0.0741, 0], ["O", "4c", 0.0108, 0.2037, 0.2959], ["F", "2b", 0, 0.5856, 0.5], ["F", "4c", 0.0035, 0.6882, 0.201], ["F", "4c", 0.2388, 0.8999, 0.7473], ["F", "4c", 0.2434, 0.7855, 0.4485], ["F", "4c", 0.2465, 0.2929, 0.9499]], "relaxed_in": "r²SCAN+U (U = 1 eV on V)", "starting_structure": "a calculated one from the Materials Project", "slab": {"atoms": 64, "thickness_A": 18.1, "surface_cell": {"a": 5.11, "b": 8.98, "gamma": 106.5}}}, "values": {"mean_surface_energy_J_per_m2": null, "ionisation_energy_eV": null, "electron_affinity_eV": null}, "ground_state": {"method": "r²SCAN+U", "program": "dft", "energy_above_hull_meV_per_atom": 5, "magnetic_order": "antiferromagnetic"}, "notes_on_the_results": {"notes": ["The slab, or the cell that it's set against, may not have kept the crystal's state of spins and orbitals, since the slab has under a quarter of that cell's gap. So its figures are unreliable, and none is given as a value."], "on_the_method": {"known_error": "None applies, since it gives no value."}}, "run_times": {"this_property": ["The learned potential PET-OMat, first guess at the structure, which DFT may not use (32 atoms): 8 s on 4 vCPUs (Intel Xeon).", "The learned potential PET-OMat, screening and relaxations of candidate slabs, 5 runs: from 98 s (at most 96 atoms, 1 face) to 6.2 min (at most 96 atoms, 9 faces) on 16 vCPUs (Intel Xeon), summing to 20 min.", "r²SCAN+U single point, 17 runs (spin-polarised): from 27 s (64 atoms, 8 k-points, cell with vacuum) to 51 min (160 atoms, 12 k-points, cell with vacuum) on 16 vCPUs, summing to 2.6 h.", "r²SCAN+U single point, 3 runs (spin-polarised, cell with vacuum): from 23 min (96 atoms, 77 k-points) to 62 min (160 atoms, 42 k-points) on 32 vCPUs (Intel Xeon), summing to 2.0 h.", "r²SCAN+U relaxation in a fixed cell, 12 runs (spin-polarised): from 4.7 min (32 atoms, 96 k-points, 10 steps) to 29 min (96 atoms, 10 k-points, cell with vacuum, 15 steps) on 16 vCPUs (Intel Xeon), summing to 3.1 h.", "r²SCAN+U single point with band energies, 2 runs (spin-polarised): 31 s (32 atoms, 64 k-points, bands at 1 k-point) and 9.0 min (96 atoms, 24 k-points, bands at 22 k-points, cell with vacuum) on 16 vCPUs (Intel Xeon).", "r²SCAN+U single point with band energies (32 atoms, 16 k-points, bands at 1 k-point, spin-polarised): 42 s on 4 vCPUs (Intel Xeon).", "HSE06 single point with band energies (32 atoms, 16 k-points, bands at 4 k-points, spin-polarised): 1.7 min on 16 vCPUs (Intel Xeon).", "HSE06 single point, with its SCF unconverged (64 atoms, 8 k-points, spin-polarised, cell with vacuum): 13 min on 16 vCPUs (AMD EPYC).", "HSE06 single point, unfinished (64 atoms, 8 k-points, spin-polarised, cell with vacuum): 20 h on 16 vCPUs (Intel Xeon).", "Together these used 488 vCPU-hours.", "These runs were for 7 cuts of its faces together."]}}